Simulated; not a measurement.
{"formula": "Y6C2PSe3", "space_group": "C2/m", "property": "surface energy and work function", "of": {"face": "(0 0 1)", "termination": "half a plane of P, with Y at 0.93 Å beneath it as cut"}, "method": {"name": "r²SCAN on a slab", "program": "dft", "known_error": "In our r²SCAN tests, work functions were 0.2 eV too low on average and up to 0.7 (37 faces of 16 crystals), and five elements' mean surface energies within 21% of measurement; compounds' are untested."}, "notes": ["The surface stress is rough: in our test on one face of a metal, it went from 0.8 to 1.9 N/m with the mesh and the thickness.", "The cut leaves half of one plane on each side, and a face that ends in a whole plane can have very different values.", "The slab is bare and stoichiometric. A learned potential (PET-OMat) chose its cut and starting positions, from which r²SCAN relaxed it. A reconstruction may have been missed, and no other thickness was tried."], "structure": {"cell": {"a": 17.236, "b": 3.855, "c": 7.982, "beta": 105.36}, "sites": [["Y", "4i", 0.1675, 0, 0.1202], ["Y", "4i", 0.1783, 0, 0.5587], ["Y", "4i", 0.4825, 0, 0.7492], ["C", "4i", 0.3308, 0, 0.6634], ["P", "2a", 0, 0, 0], ["Se", "2c", 0, 0, 0.5], ["Se", "4i", 0.3372, 0, 0.1677]], "relaxed_in": "r²SCAN", "starting_structure": "a calculated one from the Alexandria database", "slab": {"atoms": 48, "thickness_A": 15.4, "surface_cell": {"a": 7.71, "b": 8.83, "gamma": 77.4}}}, "values": {"surface_energy_J_per_m2": 1.46, "work_function_eV": 4.12, "tensile_surface_stress_averaged_over_directions_N_per_m": 1.0, "outer_atoms_move_out_from_slab_middle_A": {"P": 0.03}}, "ground_state": {"method": "r²SCAN", "program": "dft", "energy_above_hull_meV_per_atom": 4, "magnetic_order": "none"}, "notes_on_the_results": {"notes": ["The cut breaks 12.0 Y–Se (2.98 Å) and 9.0 Y–P (2.74 to 2.79 Å) bonds per nm², for the two new faces together.", "Another cut of this face gives 1.68 J/m², as the mean of its two sides."]}, "run_times": {"this_property": ["The learned potential PET-OMat, first guess at the structure, which DFT may not use (12 atoms): 10 s on 4 vCPUs (AMD EPYC).", "The learned potential PET-OMat, screening and relaxations of candidate slabs, 3 runs (at most 112 atoms): from 34 s (1 face) to 2.8 min (16 faces) on 16 vCPUs (Intel Xeon), summing to 4.1 min.", "r²SCAN relaxation in a fixed cell, 5 runs (cell with vacuum): from 30 s (24 atoms, 50 k-points, 4 steps) to 62 s (48 atoms, 20 k-points, 5 steps) on 16 vCPUs (AMD EPYC), summing to 3.9 min.", "r²SCAN single point, 9 runs: from 25 s (12 atoms, 840 k-points) to 93 s (48 atoms, 48 k-points, cell with vacuum) on 16 vCPUs (AMD EPYC), summing to 8.4 min.", "Together these used 4.4 vCPU-hours.", "These runs were for 5 cuts of its faces together."]}}